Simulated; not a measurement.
{"subject": "A step of wet etching: the Zr–O bond of Zr(OH)₃–OSi(OH)₃, attacked in water by water, with 3 further water molecules", "context": "The cluster is a free molecule that stands for one site of a silicate of Zr, with no lattice to hold it. A metal starts with at most four neighbours here, fewer than it has in many solids, and so may react far more easily than its film. Its levels include its uptake of water, which is taken to be fast, so they aren't like for like with a nonmetal's. It can take up only the case's own few waters, which it shares with any second metal, so it may still have too few. The etchant is met in rinses and every aqueous bath. Clusters and etchants are crossed systematically, so this needn't be a workable etch, and one step's rate isn't a film's etch rate.", "cluster_smiles": "O[Si](O)(O)[O:2][Zr:1]([OH])([OH])[OH]", "etchant_smiles": "[OH2:3]", "numbered_atoms": "1 is the centre, 2 leaves it, and 3 or an atom like it attacks. Protons on N, O, S and halogens are free to move, so the names are of the starting forms.", "total_charge": 0, "method": {"search": "A learned potential (OrbMol-v2), with a correction for the solvent that we fitted to DFT, searched at random for the complexes, intermediates and saddles, with protons passing directly or by way of the other molecules. It kept only paths on which the named etchant breaks the named bond, though a water may bind the centre too, and which leave the cluster's other bonds whole. So an attack by another of the molecules, on another bond or on a capping group may be faster. It also left out structures with a further bridge to a metal, which can be much lower. Most of that search ran on a quicker network that we taught to copy the potential, which then refined the lowest. A second search tried more of the waters on each metal, and other ways of sharing them and their protons, at the minima and saddles of the likelier paths, and a third did so again at those that then seemed to decide the barrier. DFT converged those that seemed clearly lower, and ωB97M-V chose among them. B3LYP-D4 binds each of a metal's ligands about 10 kJ/mol more weakly than ωB97M-V. That, and its liking for H₃O⁺, were then allowed for in choosing those forms, the paths and the side wells. All structures are closed shells, so no path by way of radicals, or of the solid's own electrons and holes, was searched.", "structures_and_vibrations": "B3LYP-D4 in PySCF, in a C-PCM continuum of water with SMD's radii (but at least 2 Å for metals), then converged the lowest candidates, followed each saddle downhill to both its ends by relaxations in short steps, and gave the vibrations, by differences of its forces. Its basis is def2-SVP on H to F, and def2-TZVP on heavier atoms without the main groups' f functions, with diffuse functions on N, chalcogens and halogens. Every structure, vibration and energy here is from DFT or beyond. ", "energies": "Final energies are single points by PySCF, in the def2-TZVPD basis with density fitting, in SMD's continuum of water at 25 °C, with SMD18's radii for Br and I and at least 2 Å for each metal. Elements past Kr have def2's scalar-relativistic core potentials, and there is no other relativity, no spin–orbit coupling and no counterpoise correction. The second continuum is C-PCM, with 1.2 times the van der Waals radii (1.32 Å for H, and at least 2.4 Å for metals) and no surface tensions. The values in a vacuum are on the same structures. There most ions with two or more negative charges don't bind their last electrons, which only the basis holds in. CCSD(T) is a composite estimate of its basis limit in a vacuum, with ωB97M-V's solvation energy added: Hartree–Fock in quadruple zeta, MP2's correlation extrapolated from triple and quadruple zeta (both by PySCF), and Psi4's DLPNO-CCSD(T) less its local MP2 in triple zeta, with its normal cut-offs, but for a tight one on pairs and looser ones on triples. The bases are jun-cc-pV(n+d)Z for H, B to F and Al to Cl, cc-pwCVnZ for the d block, and aug-cc-pwCVnZ less its highest diffuse shell for the heavier p block, with core potentials from Cu on. The d block's outer cores and the heavier p block's d shells are correlated, and other cores are frozen. On 14 small reactions of ours, the local approximation was 0.014 eV (0.6% of their mean size) from canonical CCSD(T) on average, and at most 0.04 eV (3%), and bound every complex a little too weakly.", "charges_and_bond_orders": "Charges, Wiberg's bond orders (both in intrinsic atomic orbitals) and frontier levels are ωB97M-V's in SMD. Atoms are numbered by their lines in that point's own structure, and angles are in degrees.", "free_energies": "A free energy adds to each method's energy the zero-point and thermal terms of a rigid rotor and harmonic oscillator, with Grimme's free-rotor entropy for soft modes, at 1 mol/L. Each state is the lowest arrangement that was found for it, with no symmetry number or entropy of conformers, so values are for one bond. Changes of conformer and of hydrogen bonds, the moves of protons away from an intermediate's centre or within the reactants' and products' complexes, and a metal's uptake of water are all taken to be fast.", "barriers_and_rates": "The barrier is the largest rise in free energy along the path, from the separate reactants, their complex, or any intermediate that is reached before that rise's top. B3LYP-D4, with estimated thermal terms, judges which minima off the path are so reached. But where such a minimum seemed deep enough to raise the barrier, and its way in lay within about 30 kJ/mol of that top, ωB97M-V at 25 °C settles it for all methods. Every method's barrier is along the path that is lowest by ωB97M-V, which needn't be its own lowest. Rates are Eyring's, with no tunnelling or recrossing. The continuum is that of pure water at 25 °C at every temperature, which is a rough stand-in for a hot or concentrated bath, and its own entropy is counted in the energy. Bringing molecules together costs a gas's entropy here, so a barrier from the separate reactants probably grows too fast with temperature, by roughly 15 kJ/mol in 100 K, and these rates give no reliable activation energy."}, "known_errors": "These calculations missed their check against measurements, in every method. On 31 measured rates of molecules in water, ωB97M-V's barriers are 13 kJ/mol (17%) off on average, which is over a hundredfold in rate. It orders 49 of 53 clearly different pairs of molecules' rates rightly, but its differences are about as far off as the measured ones are large. Against 19 etch rates of Si, Ge and their compounds, each taken as one site's barrier, it's 27 kJ/mol (30%) off, and orders only 16 of 21 clear pairs rightly, so it doesn't predict selectivities. Its 22 activation energies are 30 kJ/mol (51%) too low on average. No molecule tested an oxidation, fluoride's attack on Si, or any bond of Si or Ge but Si–O, and nothing tested HfO₂, ZrO₂, a low-k film or any III–V compound but AlN. For metals, ωB97M-V's barriers are 15 kJ/mol (29%) too low on average for eight exchanges on dissolved Al and Ga. Against nine etch rates of metals' oxides they are 44 (54%) too low, and order only 8 of 14 clear pairs rightly. In our own tests, three new searches in place of the one, with an earlier and less thorough way of following them up, moved 102 barriers by 4 kJ/mol (6%) on average, 13 of them by over 10, and by at most 26. Converging and vibrating the structures again in a triple-zeta basis on every atom moved 21 smaller cases' barriers by 1.2 kJ/mol (1.4%) on average, and by at most 4. The forces leave out the grid's response. Adding it, on a finer grid, moved 34 structures' free energies by 0.3 kJ/mol on average (0.4% of a typical barrier), and by at most 3.", "separate_reactants": {"about": "The zero of every level is the cluster alone at 1 mol/L, and the etchant together with its waters at 13.8 mol/L, which is pure water's 55.3 shared among such clusters, each in the continuum. Its metal has taken up no more water there, so the other levels include any that it then binds.", "cluster": {"centre": "Zr6", "centre's_charge": 1.87, "centre's_neighbours": [{"atoms": "Zr6–O5", "group": "O(Si), which leaves", "length_ang": 1.992, "bond_order": 0.78, "charge": -0.96, "hydrogen_bonds_accepted": 0}, {"atoms": "Zr6–O7", "group": "OH", "length_ang": 1.977, "bond_order": 0.9, "charge": -0.86, "hydrogen_bonds_accepted": 0, "angle_from_the_leaving_atom": 107}, {"atoms": "Zr6–O8", "group": "OH", "length_ang": 1.979, "bond_order": 0.9, "charge": -0.85, "hydrogen_bonds_accepted": 0, "angle_from_the_leaving_atom": 111}, {"atoms": "Zr6–O9", "group": "OH", "length_ang": 1.984, "bond_order": 0.89, "charge": -0.86, "hydrogen_bonds_accepted": 0, "angle_from_the_leaving_atom": 110}], "highest_filled_eV": -11.077, "lowest_empty_eV": 0.472, "imaginary_modes_counted_as_real_per_cm": ["19i"]}, "etchant_with_its_waters": {"molecules": "4 H₂O", "highest_filled_eV": -11.552}}, "mechanism": "hydrolysis, in which the metal's uptake of water isn't counted as a step of its own", "lowest_path_found": [{"point": "the reactants' complex", "molecules": "SiZrH₁₀O₉ + 2 H₂O", "free_energy_at_25_C_kJ_per_mol": {"ωB97M-V": -38.5, "PBE0-D3(BJ)": -25.9, "r²SCAN-D4": -40.7, "LC-ωPBE-D3(BJ)": -31.3, "ωB97M-V in C-PCM": -58.1}, "energy_without_thermal_terms_by_ωB97M-V_kJ_per_mol": -110.4, "centre": "Zr6", "centre's_charge": 1.74, "centre's_neighbours": [{"atoms": "Zr6–O5", "group": "O(Si), which leaves", "length_ang": 2.005, "bond_order": 0.8, "charge": -0.94, "hydrogen_bonds_accepted": 0}, {"atoms": "Zr6–O7", "group": "OH", "length_ang": 2.071, "bond_order": 0.69, "charge": -0.87, "hydrogen_bonds_accepted": 1, "angle_from_the_leaving_atom": 96}, {"atoms": "Zr6–O8", "group": "OH", "length_ang": 2.083, "bond_order": 0.65, "charge": -0.89, "hydrogen_bonds_accepted": 1, "angle_from_the_leaving_atom": 100}, {"atoms": "Zr6–O9", "group": "OH", "length_ang": 1.991, "bond_order": 0.9, "charge": -0.84, "hydrogen_bonds_accepted": 0, "angle_from_the_leaving_atom": 99}, {"atoms": "Zr6–O11", "group": "OH₂", "length_ang": 2.348, "bond_order": 0.28, "charge": -0.73, "hydrogen_bonds_accepted": 0, "angle_from_the_leaving_atom": 88}, {"atoms": "Zr6–O13", "group": "OH₂", "length_ang": 2.34, "bond_order": 0.28, "charge": -0.7, "hydrogen_bonds_accepted": 0, "angle_from_the_leaving_atom": 171}]}, {"point": "saddle 1", "what": "Between the two ends of its descents, Zr6–O5 breaks.", "unstable_mode_per_cm": "92i", "that_mode_mostly_changes": ["O5–Zr6"], "free_energy_at_25_C_kJ_per_mol": {"ωB97M-V": 16.1, "PBE0-D3(BJ)": 17.8, "r²SCAN-D4": 5.6, "LC-ωPBE-D3(BJ)": 18.6, "ωB97M-V in C-PCM": 5.7}, "energy_without_thermal_terms_by_ωB97M-V_kJ_per_mol": -57.7, "centre": "Zr6", "centre's_charge": 1.8, "centre's_neighbours": [{"atoms": "Zr6–O5", "group": "OH(Si), which leaves", "length_ang": 3.195, "bond_order": 0.05, "charge": -0.9, "hydrogen_bonds_accepted": 1}, {"atoms": "Zr6–O7", "group": "OH", "length_ang": 1.969, "bond_order": 0.96, "charge": -0.82, "hydrogen_bonds_accepted": 0, "angle_from_the_leaving_atom": 178}, {"atoms": "Zr6–O8", "group": "OH", "length_ang": 2.056, "bond_order": 0.7, "charge": -0.86, "hydrogen_bonds_accepted": 1, "angle_from_the_leaving_atom": 72}, {"atoms": "Zr6–O9", "group": "OH", "length_ang": 2.05, "bond_order": 0.72, "charge": -0.85, "hydrogen_bonds_accepted": 1, "angle_from_the_leaving_atom": 77}, {"atoms": "Zr6–O11", "group": "OH₂", "length_ang": 2.312, "bond_order": 0.32, "charge": -0.73, "hydrogen_bonds_accepted": 0, "angle_from_the_leaving_atom": 85}, {"atoms": "Zr6–O13", "group": "OH", "length_ang": 2.031, "bond_order": 0.77, "charge": -0.83, "hydrogen_bonds_accepted": 1, "angle_from_the_leaving_atom": 74}]}, {"point": "the products' complex", "molecules": "ZrH₈O₆ + SiH₄O₄ + H₂O", "free_energy_at_25_C_kJ_per_mol": {"ωB97M-V": -14.3, "PBE0-D3(BJ)": -4.5, "r²SCAN-D4": -20.2, "LC-ωPBE-D3(BJ)": -9.8, "ωB97M-V in C-PCM": -26.7}, "energy_without_thermal_terms_by_ωB97M-V_kJ_per_mol": -84.2, "centre": "Zr6", "centre's_charge": 1.74, "centre's_neighbours": [{"atoms": "Zr6–O5", "group": "OH(Si), which leaves", "length_ang": 4.069, "bond_order": 0, "charge": -0.96, "hydrogen_bonds_accepted": 0}, {"atoms": "Zr6–O7", "group": "OH", "length_ang": 2.1, "bond_order": 0.6, "charge": -0.84, "hydrogen_bonds_accepted": 2}, {"atoms": "Zr6–O8", "group": "OH₂", "length_ang": 2.331, "bond_order": 0.29, "charge": -0.73, "hydrogen_bonds_accepted": 0}, {"atoms": "Zr6–O9", "group": "OH", "length_ang": 2.042, "bond_order": 0.76, "charge": -0.83, "hydrogen_bonds_accepted": 1}, {"atoms": "Zr6–O10", "group": "OH", "length_ang": 2.034, "bond_order": 0.76, "charge": -0.83, "hydrogen_bonds_accepted": 1}, {"atoms": "Zr6–O11", "group": "OH₂", "length_ang": 2.323, "bond_order": 0.3, "charge": -0.69, "hydrogen_bonds_accepted": 0}, {"atoms": "Zr6–O13", "group": "OH", "length_ang": 2.0, "bond_order": 0.88, "charge": -0.84, "hydrogen_bonds_accepted": 0}]}], "barrier": {"at_25_C_kJ_per_mol": {"ωB97M-V": 54.6, "r²SCAN-D4": 46.4, "LC-ωPBE-D3(BJ)": 49.9}, "range_over_the_methods_kJ_per_mol": 20.1, "that_range_as_percent_of_ωB97M-V's_barrier": 37, "by_ωB97M-V_it_runs": "from the reactants' complex to saddle 1", "its_parts_by_ωB97M-V_kJ_per_mol": {"energy_in_a_vacuum": 49.8, "the_continuum": 2.9, "zero_point_energy": -1.8, "thermal_enthalpy": -4.0, "minus_T_times_entropy": 7.8}, "the_same_rise_by_the_structures'_B3LYP-D4_kJ_per_mol": 49.8}, "rates": [{"celsius": 25, "barrier_by_ωB97M-V_kJ_per_mol": 54.6, "log10_of_the_rate_per_second_in_pure_water": {"ωB97M-V": 3.2, "PBE0-D3(BJ)": 5.1, "r²SCAN-D4": 4.7, "LC-ωPBE-D3(BJ)": 4.0, "ωB97M-V in C-PCM": 1.6}}, {"celsius": 80, "barrier_by_ωB97M-V_kJ_per_mol": 56.2, "log10_of_the_rate_per_second_in_pure_water": {"ωB97M-V": 4.6, "PBE0-D3(BJ)": 6.2, "r²SCAN-D4": 5.8, "LC-ωPBE-D3(BJ)": 5.3, "ωB97M-V in C-PCM": 3.2}}, {"celsius": 160, "barrier_by_ωB97M-V_kJ_per_mol": 58.7, "log10_of_the_rate_per_second_in_pure_water": {"ωB97M-V": 5.9, "PBE0-D3(BJ)": 7.2, "r²SCAN-D4": 6.9, "LC-ωPBE-D3(BJ)": 6.4, "ωB97M-V in C-PCM": 4.8}}], "net_reaction": {"about": "That bond's reaction with the neutral reagent, between separate molecules in the continuum with no explicit water, each at 1 mol/L but for water, which is pure. Against eight measured equilibria, ωB97M-V's net reactions are 28 kJ/mol (109%) too favourable for the four in which HF replaces a borate's OH, and 6 (47%) off on average for the rest.", "smiles": "O + O[Si](O)(O)[O][Zr]([OH])([OH])[OH] >> O[Si](O)(O)O + [OH][Zr]([OH])([OH])[OH]", "free_energy_at_25_C_kJ_per_mol": {"ωB97M-V": 12.7, "PBE0-D3(BJ)": 13.3, "r²SCAN-D4": 11.0, "LC-ωPBE-D3(BJ)": 14.9, "CCSD(T)": 15.8, "ωB97M-V in C-PCM": 12.4}, "energy_without_thermal_terms_by_ωB97M-V_kJ_per_mol": 33.1}, "starts_in_the_search": 12619, "series": ["M(OH)₃–OSi(OH)₃, in which what changes is the element M", "Zr(OH)₃–OSi(OH)₃ with each etchant"], "structures_ang": {"the separate cluster": ["O 0.551 -0.863 -2.465", "Si 1.093 -1.087 -0.927", "O 0.850 -2.677 -0.603", "O 2.706 -0.822 -0.790", "O 0.374 -0.093 0.111", "Zr -0.959 0.975 1.136", "O -1.797 2.242 -0.129", "O -0.093 1.883 2.666", "O -2.342 -0.222 1.905", "H 0.480 0.044 -2.799", "H -1.749 3.208 -0.177", "H 3.302 -1.321 -1.368", "H -0.033 -3.050 -0.747", "H 0.793 2.274 2.696", "H -3.176 -0.490 1.492"], "the reactants' complex": ["O -0.116 2.001 -2.430", "Si -1.309 1.764 -1.333", "O -2.448 0.705 -1.860", "O -2.033 3.242 -1.258", "O -0.708 1.269 0.083", "Zr 0.334 0.022 1.258", "O -1.220 -1.301 1.613", "O 2.271 0.487 0.650", "O 0.319 1.099 2.933", "O 2.097 0.486 -1.986", "O 0.627 -1.375 -0.607", "O -2.066 -1.798 -0.869", "O 1.502 -1.685 2.352", "H 0.716 1.476 -2.323", "H -2.374 -0.228 -1.540", "H -2.898 3.289 -0.825", "H -1.154 -2.115 2.132", "H 2.758 1.150 1.160", "H 0.623 0.968 3.840", "H 2.350 0.601 -1.025", "H 2.917 0.474 -2.501", "H -0.242 -1.671 -0.961", "H 1.112 -0.931 -1.338", "H -2.634 -2.571 -1.000", "H -1.921 -1.702 0.115", "H 1.083 -2.159 3.089", "H 2.414 -1.499 2.630"], "saddle 1": ["O -2.303 1.653 -0.338", "Si -0.808 2.301 -0.389", "O -0.864 3.850 0.134", "O -0.158 2.413 -1.884", "O 0.132 1.303 0.523", "Zr 0.005 -1.563 -0.883", "O -0.101 -3.302 -1.802", "O -1.915 -0.972 -0.445", "O 1.958 -1.436 -0.275", "O 2.718 1.116 0.024", "O -0.277 -2.374 1.264", "O -0.658 -0.179 2.668", "O 0.218 -0.202 -2.375", "H -2.286 0.652 -0.386", "H -1.330 4.045 0.961", "H 0.061 1.506 -2.232", "H -0.914 -3.735 -2.102", "H -2.370 -1.330 0.331", "H 2.273 -1.868 0.532", "H 3.315 1.184 0.784", "H 2.565 0.139 -0.107", "H 0.451 -2.904 1.625", "H -0.416 -1.610 1.904", "H -0.044 -0.034 3.404", "H -0.358 0.431 1.949", "H 1.125 1.336 0.403", "H -0.021 -0.421 -3.288"], "the products' complex": ["O -0.050 0.251 3.262", "Si 0.208 -1.312 2.838", "O -1.136 -1.991 2.198", "O 0.516 -2.195 4.182", "O 1.480 -1.421 1.811", "Zr -0.764 0.856 -0.708", "O 1.198 0.256 -0.260", "O -0.469 -0.194 -2.768", "O -0.942 1.657 1.162", "O -1.628 -0.918 -0.213", "O 0.476 2.551 -1.700", "O 1.717 -1.606 -2.156", "O -2.238 1.897 -1.569", "H -0.378 0.842 2.526", "H -1.383 -1.649 1.294", "H 1.266 -1.943 4.740", "H 1.945 0.871 -0.235", "H -0.348 0.374 -3.545", "H -1.707 2.203 1.397", "H -1.849 -1.593 -0.871", "H 1.438 -0.806 1.024", "H 0.070 3.089 -2.399", "H 1.400 2.409 -1.963", "H 1.650 -1.004 -1.368", "H 1.532 -2.495 -1.816", "H 0.316 -0.809 -2.735", "H -2.323 2.681 -2.127"]}, "run_times": ["search by a learned potential (OrbMol-v2) plus a model of solvation (27 atoms): 650 s on 32 vCPUs (AMD EPYC).", "convergence of saddles, with the descents to their ends, by B3LYP-D4 in C-PCM water, in PySCF (27 atoms): 640 s on 16 vCPUs (AMD EPYC).", "relaxation of the lowest candidates by B3LYP-D4 in C-PCM water, in PySCF, 2 runs (27 atoms): 402 to 762 s each on 16 vCPUs (AMD EPYC, Intel Xeon).", "search by a learned potential (OrbMol-v2) plus a model of solvation, 5 runs (12 to 27 atoms): 147 to 842 s each on 16 vCPUs (AMD EPYC).", "vibrations by B3LYP-D4 in C-PCM water, in PySCF, 3 runs (27 atoms): 643 to 735 s each on 32 vCPUs (AMD EPYC).", "def2-TZVPD single points in PySCF, in four functionals in SMD water, and in ωB97M-V also in C-PCM and a vacuum, 3 runs (27 atoms): 611 to 694 s each on 8 vCPUs (AMD EPYC, Intel Xeon).", "relaxation of the lowest candidates by B3LYP-D4 in C-PCM water, in PySCF (15 atoms): 377 s on 8 vCPUs (Intel Xeon).", "vibrations by B3LYP-D4 in C-PCM water, in PySCF (15 atoms): 196 s on 16 vCPUs (AMD EPYC).", "relaxation of the lowest candidates by B3LYP-D4 in C-PCM water, in PySCF, 4 runs (3 to 12 atoms): 17 to 136 s each on 4 vCPUs (AMD EPYC).", "vibrations by B3LYP-D4 in C-PCM water, in PySCF, 4 runs (3 to 12 atoms): 7 to 235 s each on 4 vCPUs (AMD EPYC, Intel Xeon).", "search by a learned potential (OrbMol-v2) plus a model of solvation, 3 runs (3 to 9 atoms): 10 to 228 s each on 4 vCPUs (AMD EPYC).", "def2-TZVPD single points in PySCF, in four functionals in SMD water, and in ωB97M-V also in C-PCM and a vacuum, 5 runs (3 to 15 atoms): 18 to 393 s each on 4 vCPUs (AMD EPYC, Intel Xeon)."]}